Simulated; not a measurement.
{"material": "GaN with Mg on 25% of the cation sites and Mo on 8.33% of the cation sites, stress-free", "series": ["GaN with 3n Mg on cation sites and n Mo on cation sites, in a cell of 48 formula units, stress-free: the number n changes"], "method": "Plane-wave PAW DFT in our DFT code, with static nuclei, in a neutral periodic cell of 48 formula units, Ga32Mg12Mo4N48. Structures were searched with the learned potential PET-MAD, which also proposed the steps, and relaxed on r²SCAN+rVV10's forces at the k-point (¼, ¼, ¼). Values in r²SCAN, PBEsol and LDA are each relaxed again in that functional, on its own lattice, and HSE06's are single points on the r²SCAN+rVV10 structures. Energies, gaps and charges are taken on four k-points that include Γ, after a search for lower electronic states, which also tries spin in the main method, and in the others if the gap is narrow. A gap is between the last filled and the first empty level there, a defect's included. The smooth cutoff is centred at 570 eV, or 510 eV in HSE06. The cell's size and c/a are free, and it keeps its hexagonal or cubic shape. The cations are in one fixed quasi-random arrangement. Coordinations are Hoppe's effective ones, with their weighted bond lengths. The layered structure is the wurtzite's own cell, relaxed with each column's mean buckling held at zero, so it needn't be a minimum. Rock salt and zinc blende have a quasi-random arrangement of their own. Two cells' levels are lined up by the mean electrostatic potential at their N atoms. There is no vibrational, surface or interface energy.", "known_errors": ["The checks against measurements give mean differences, for r²SCAN+rVV10 unless another method is named. Our marks were set beforehand. A value's is in brackets, and changes between compositions or stresses have to be within 50% of their size, with 80% going the right way.", "The lattice constant a, against AlScN and GaScN films: 0.8% off on 13 values (mark 1%); the changes are 31% off; 9 of 9 go the right way. This met our marks.", "The ratio c/a, against AlScN, AlBN, GaScN and ZnMgO films: 0.9% off on 20 values (mark 1.5%); the changes are 33% off; 12 of 12 go the right way. This met our marks.", "The HSE06 gap, against AlScN, AlBN, AlYN and ZnMgO films: 12% off on 13 values (mark 10%); the changes are 39% off; 7 of 8 go the right way. This missed our marks.", "The dopant's share past which rock salt is lower than wurtzite, against where it first appears in films: 33% off on 4 values (mark 25%). This missed our marks. It's 49% against 35 to 40% in AlScN, 37% against 58% in ZnMgO, and 19% against 30% in AlCrN.", "Other dopants weren't checked, nor the effects of vacancies or strain.", "VASP's r²SCAN+rVV10 differs by 1% on 7 energies (of 339 meV per formula unit on average).", "In undoped crystals, on 33 energies (of 350 meV per formula unit on average), the differences from the RPA are 3% for r²SCAN+rVV10, 5% for r²SCAN, 9% for PBEsol, 6% for LDA and 4% for HSE06.", "A doped cell's stress-free phases are searched twice, the second time harder. So a lower form may remain.", "Another quasi-random arrangement of the dopants changed 36 energies between phases by 5% on average, and 27 meV per formula unit at most."], "doubts": ["Some of these results are doubtful; see the notes after them."], "energy_over_the_wurtzite_phase_meV_per_formula_unit": {"layered hexagonal (held flat)": {"r²SCAN+rVV10": 255.0, "r²SCAN": 265.4, "PBEsol": 236.5, "LDA": 238.1, "HSE06": 268.0, "methods_agree_on_the_sign": "yes"}, "rock salt": {"r²SCAN+rVV10": 403.7, "r²SCAN": 455.8, "PBEsol": 376.9, "LDA": 370.4, "HSE06": 465.2, "methods_agree_on_the_sign": "yes"}, "zinc blende": {"r²SCAN+rVV10": -16.3, "r²SCAN": -15.5, "PBEsol": -17.2, "LDA": -19.4, "HSE06": -13.1, "methods_agree_on_the_sign": "yes"}}, "lowest_of_these": {"r²SCAN+rVV10": "zinc blende", "r²SCAN": "zinc blende", "PBEsol": "zinc blende", "LDA": "zinc blende", "HSE06": "zinc blende"}, "changes": {"from": "GaN, stress-free", "the layered hexagonal (held flat) phase's energy over the wurtzite phase's, in meV per formula unit": {"r²SCAN+rVV10": -235.2, "r²SCAN": -230.0, "PBEsol": -231.6, "LDA": -248.9, "HSE06": -221.7, "methods_agree_on_the_sign": "yes"}, "the rock salt phase's energy over the wurtzite phase's, in meV per formula unit": {"r²SCAN+rVV10": -487.6, "r²SCAN": -491.3, "PBEsol": -483.6, "LDA": -510.2, "HSE06": -489.9, "methods_agree_on_the_sign": "yes"}, "the zinc blende phase's energy over the wurtzite phase's, in meV per formula unit": {"r²SCAN+rVV10": -30.0, "r²SCAN": -29.5, "PBEsol": -28.8, "LDA": -30.2, "HSE06": -32.0, "methods_agree_on_the_sign": "yes"}, "the wurtzite phase's gap, in eV": {"r²SCAN+rVV10": -1.95, "r²SCAN": -1.9, "PBEsol": -1.6, "LDA": -1.91, "HSE06": -2.16, "methods_agree_on_the_sign": "yes"}, "the wurtzite phase's last filled and first empty levels, in eV": {"HSE06": [0.78, -1.39]}}, "phases": {"wurtzite": {"search": "PET-MAD relaxed 51 starts, of which 51 kept this phase, and r²SCAN+rVV10 refined 2.", "r²SCAN+rVV10": {"a_A": 3.25, "c_A": 5.209, "c_over_a": 1.603, "mean_u": 0.3793, "least_and_most_buckling_of_a_column_A": [0.48, 0.73], "volume_per_cation_site_A3": 23.82, "by_element": {"Ga": {"coordination": 3.8, "bond_A": 1.942, "bader_charge_e": 1.65}, "Mo": {"coordination": 3.9, "bond_A": 1.866, "bader_charge_e": 2.24}, "Mg": {"coordination": 3.8, "bond_A": 2.051, "bader_charge_e": 1.7}, "N": {"coordination": 3.7, "bond_A": 1.957, "bader_charge_e": -1.71}}}, "r²SCAN": {"a_A": 3.257, "c_A": 5.222}, "PBEsol": {"a_A": 3.255, "c_A": 5.221}, "LDA": {"a_A": 3.224, "c_A": 5.172}, "gap_eV": {"r²SCAN+rVV10": 0.42, "r²SCAN": 0.46, "PBEsol": 0.29, "LDA": 0.22, "HSE06": 1.1}}, "layered hexagonal (held flat)": {"r²SCAN+rVV10": {"a_A": 3.398, "c_A": 4.563, "c_over_a": 1.343, "mean_u": 0.5, "least_and_most_buckling_of_a_column_A": [0.0, 0.0], "volume_per_cation_site_A3": 22.81, "by_element": {"Ga": {"coordination": 3.8, "bond_A": 1.965, "bader_charge_e": 1.68}, "Mo": {"coordination": 3.9, "bond_A": 1.906, "bader_charge_e": 2.24}, "Mg": {"coordination": 4.4, "bond_A": 2.101, "bader_charge_e": 1.71}, "N": {"coordination": 3.8, "bond_A": 1.982, "bader_charge_e": -1.73}}}, "r²SCAN": {"a_A": 3.402, "c_A": 4.588}, "PBEsol": {"a_A": 3.404, "c_A": 4.574}, "LDA": {"a_A": 3.372, "c_A": 4.526}, "gap_eV": {"r²SCAN+rVV10": 0.03, "r²SCAN": 0.1, "PBEsol": 0.04, "LDA": 0.0, "HSE06": 0.5}, "last_filled_and_first_empty_levels'_shifts_from_the_wurtzite_phase_eV": {"HSE06": [0.17, -0.43]}}, "rock salt": {"search": "PET-MAD relaxed 59 starts, of which 59 kept this phase, and r²SCAN+rVV10 refined 3.", "r²SCAN+rVV10": {"a_A": 4.264, "volume_per_cation_site_A3": 19.39, "by_element": {"Ga": {"coordination": 5.7, "bond_A": 2.102, "bader_charge_e": 1.73}, "Mg": {"coordination": 5.9, "bond_A": 2.185, "bader_charge_e": 1.72}, "Mo": {"coordination": 4.5, "bond_A": 1.957, "bader_charge_e": 2.32}, "N": {"coordination": 5.6, "bond_A": 2.107, "bader_charge_e": -1.77}}}, "r²SCAN": {"a_A": 4.276}, "PBEsol": {"a_A": 4.274}, "LDA": {"a_A": 4.232}, "gap_eV": {"r²SCAN+rVV10": 1.32, "r²SCAN": 1.38, "PBEsol": 1.11, "LDA": 1.07, "HSE06": 1.98}, "last_filled_and_first_empty_levels'_shifts_from_the_wurtzite_phase_eV": {"HSE06": [-0.6, 0.29]}}, "zinc blende": {"search": "PET-MAD relaxed 51 starts, of which 51 kept this phase, and r²SCAN+rVV10 refined 2.", "r²SCAN+rVV10": {"a_A": 4.564, "volume_per_cation_site_A3": 23.77, "by_element": {"Ga": {"coordination": 3.8, "bond_A": 1.947, "bader_charge_e": 1.63}, "Mg": {"coordination": 3.8, "bond_A": 2.047, "bader_charge_e": 1.69}, "Mo": {"coordination": 4.0, "bond_A": 1.867, "bader_charge_e": 2.25}, "N": {"coordination": 3.8, "bond_A": 1.96, "bader_charge_e": -1.7}}}, "r²SCAN": {"a_A": 4.574}, "PBEsol": {"a_A": 4.573}, "LDA": {"a_A": 4.53}, "gap_eV": {"r²SCAN+rVV10": 0.9, "r²SCAN": 0.92, "PBEsol": 0.69, "LDA": 0.64, "HSE06": 1.66}, "last_filled_and_first_empty_levels'_shifts_from_the_wurtzite_phase_eV": {"HSE06": [-0.4, 0.16]}}}, "r²SCAN+rVV10_structure_of_the_wurtzite_phase": {"cell_A": [[9.749, 0.0, 0.0], [0.0, 11.257, 0.0], [0.0, 0.0, 10.418]], "fractional_positions": {"Ga": "0.0069 0.0035 0.0045; 0.1590 0.2516 0.9984; 0.9908 0.1615 0.2533; 0.0001 0.9989 0.4984; 0.1635 0.2438 0.4940; 0.9923 0.1625 0.7531; 0.1599 0.4182 0.7569; 0.0020 0.6842 0.2565; 0.1656 0.9163 0.2559; 0.9901 0.5038 0.5013; 0.0026 0.6716 0.7566; 0.1463 0.9071 0.7575; 0.3390 0.1616 0.2570; 0.5083 0.4125 0.2523; 0.5050 0.2499 0.4831; 0.3238 0.5080 0.9974; 0.4998 0.7352 0.0063; 0.4919 0.9112 0.2539; 0.5025 0.7483 0.4985; 0.5115 0.9133 0.7452; 0.8355 0.2531 0.0052; 0.6684 0.1709 0.2512; 0.6690 0.9961 0.4944; 0.8328 0.2528 0.4996; 0.6795 0.1608 0.7473; 0.8378 0.4156 0.7545; 0.6738 0.5066 0.0027; 0.8433 0.9099 0.2535; 0.6694 0.5035 0.4912; 0.8328 0.7469 0.4982; 0.6675 0.6775 0.7532; 0.8344 0.9144 0.7407", "Mo": "0.1657 0.4127 0.2504; 0.3314 0.1657 0.7468; 0.5019 0.4162 0.7480; 0.6701 0.0002 0.9993", "Mg": "0.9976 0.5023 0.9941; 0.1618 0.7501 0.0007; 0.1670 0.7529 0.4955; 0.3304 0.9917 0.0040; 0.5003 0.2523 0.0037; 0.3339 0.9965 0.4897; 0.3342 0.6758 0.2551; 0.3392 0.5031 0.4920; 0.3316 0.6758 0.7440; 0.8279 0.4181 0.2518; 0.8367 0.7457 0.0018; 0.6652 0.6701 0.2511", "N": "0.9987 0.0034 0.1891; 0.1644 0.2481 0.1895; 0.9960 0.1689 0.4409; 0.1573 0.4114 0.4311; 0.9948 0.0039 0.6888; 0.1662 0.2451 0.6894; 0.9976 0.1701 0.9396; 0.1735 0.4100 0.9393; 0.0197 0.4954 0.1970; 0.1618 0.7569 0.1970; 0.9916 0.6604 0.4397; 0.1571 0.9266 0.4381; 0.0013 0.4963 0.6895; 0.1572 0.7556 0.6908; 0.9977 0.6642 0.9332; 0.1576 0.9254 0.9354; 0.3331 0.0035 0.1984; 0.4992 0.2463 0.1969; 0.3341 0.1762 0.4452; 0.5112 0.4121 0.4404; 0.3407 0.0104 0.7025; 0.5037 0.2457 0.6955; 0.3255 0.1700 0.9211; 0.4967 0.4215 0.9226; 0.3274 0.4832 0.1903; 0.5012 0.7605 0.1829; 0.3428 0.6702 0.4485; 0.5113 0.9151 0.4374; 0.3403 0.4806 0.6959; 0.5090 0.7574 0.6884; 0.3388 0.6628 0.9418; 0.5184 0.9203 0.9363; 0.6701 0.0023 0.1792; 0.8329 0.2440 0.1886; 0.6703 0.1639 0.4399; 0.8316 0.4151 0.4498; 0.6697 0.0022 0.6859; 0.8338 0.2509 0.6904; 0.6713 0.1594 0.9369; 0.8226 0.4097 0.9379; 0.6560 0.4966 0.1820; 0.8383 0.7541 0.1947; 0.6690 0.6654 0.4500; 0.8344 0.9177 0.4404; 0.6605 0.4981 0.6941; 0.8335 0.7511 0.6892; 0.6620 0.6632 0.9352; 0.8280 0.9312 0.9359"}}, "notes_on_the_results": {"doubts": ["In the layered phase our DFT code warned of no_initial_moments.", "In r²SCAN+rVV10 the layered phase has almost no gap, for which these k-points are few."]}, "run_times": ["one phase's search with PET-MAD, and its r²SCAN+rVV10 relaxations in our DFT code, 6 runs (96 atoms): 145 to 475 s each on 8 vCPUs (AMD EPYC, AMD EPYC 9755, Intel Xeon).", "one route's r²SCAN+rVV10 relaxations and elastic bands in our DFT code, with starts and steps from PET-MAD (96 atoms): 985 s on 8 vCPUs (AMD EPYC 9755).", "r²SCAN+rVV10 single points in our DFT code, with a search for lower electronic states and Bader charges (96 atoms): 1,926 s on 8 vCPUs (AMD EPYC 9755).", "the phases, bands and saddle relaxed again in r²SCAN, in our DFT code, with steps from PET-MAD (96 atoms): 665 s on 8 vCPUs (AMD EPYC 9755).", "r²SCAN single points in our DFT code, with a search for lower electronic states (96 atoms): 2,378 s on 8 vCPUs (AMD EPYC 9755).", "the phases, bands and saddle relaxed again in PBEsol, in our DFT code, with steps from PET-MAD (96 atoms): 567 s on 8 vCPUs (AMD EPYC 9755).", "PBEsol single points in our DFT code, with a search for lower electronic states (96 atoms): 919 s on 8 vCPUs (AMD EPYC 9755).", "the phases, bands and saddle relaxed again in LDA, in our DFT code, with steps from PET-MAD (96 atoms): 509 s on 8 vCPUs (AMD EPYC 9755).", "LDA single points in our DFT code, with a search for lower electronic states (96 atoms): 1,470 s on 8 vCPUs (AMD EPYC 9755).", "HSE06 single points in our DFT code, with a search for lower electronic states (96 atoms): 180 s on one H100."]}